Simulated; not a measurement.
{"property": "core-level binding energies and their shifts (XPS)", "surface": "hydroxylated wurtzite ZnO(10-10), with 3.0 terminal OH, 3.0 bridging OH and 3.0 H₂O per nm²", "species": "Hhfac (hexafluoroacetylacetone (enol)), after a reaction on the surface. It is split into C5HF6O2 (bonded to the surface's Zn) and H (bonded to the surface's O). Within the adsorbate 1 O–H bond opened.", "structure_from": "r²SCAN+rVV10 in our DFT code relaxed it, after a search with a learned potential. That search was for the whole adsorbate and met this product on the way, so other products may lie lower, and the barrier to it wasn't calculated. In that functional it lies at -1.39 eV from the clean slab and the free adsorbate.", "series": ["Core levels of the products of the adsorption of Hhfac on wurtzite ZnO(10-10), changing how the surface is ended"], "slab": "The slab was cut from the bulk crystal, with 4 bilayers, of which the lowest 2 are held. Water was partly split on it, at places that were sought with the learned potential PET-MAD and ranked in r²SCAN+rVV10. Its back has the same ending, which is held too. Here its cell has 34 H, 82 O, 64 Zn, 5 C and 6 F in all, on 1.34 nm², which makes 0.75 of the added species per nm².", "definition": "A binding energy is the energy that takes one electron out of that atom's core shell, with the other electrons relaxed and the nuclei held, as in the main line of an X-ray photoelectron spectrum (XPS). It counts from the clean face's vacuum level, with the substrate's own lines held where they are on the clean face, as spectra are aligned in practice. A measured spectrum counts from the sample's Fermi level, and so lies several eV lower, so it's the distances between the lines here, the substrate's included, that compare with one. A shift is this line less the other, so that a positive one is a higher binding energy. Its initial-state part is the change in the depth of the shell's Kohn–Sham level without a hole, and its final-state part is the rest, which is negative where the hole is better screened. Satellites, multiplets and vibrations are left out.", "method": "Plane-wave PAW DFT in VASP 6.6.1, in r²SCAN, HSE06 and PBEsol, all on that one structure, with a cutoff of 450 eV, real-space projectors, Gaussian smearing of 0.05 eV, the Γ point, and the Coulomb kernel cut off across the vacuum. The PAW files are H, O, Zn, C and F. Each energy is the difference of two self-consistent total energies, with and without the hole (ΔSCF). The hole is spherical and has no spin, and the rest of the core is frozen. The runs have no spin. The electron leaves the slab. Our own classical correction turns the thin slab, with a hole in every cell, into a thick solid with one hole. It treats the hole as a charge in a layered dielectric (after Komsa and Pasquarello, Phys. Rev. Lett. 110, 095505, 2013), whose permittivity is the slab's own answer to a field in r²SCAN. With a hole the bands' fillings are held, with few or no empty bands, so VASP's warnings of too few bands and of their order are expected. The energy is minimised until a step gains under 3 meV, or for at most 16 steps (twice, if those still gain over 30), in PBEsol from the ground state's orbitals, and then in each other functional from the last one's. That aims at the state which grows out of the ground state, though where the hole pulls an empty level down, electrons can drift into it. Charges are Bader's, from critic2, and count the hole's own. They're only a rough guide to a shift, since a hole makes its atom's basin swell, and the border between two atoms of one element moves easily. So a species' gain of Bader electrons overstates what the hole draws from the slab, most of all where its atom is bonded to the surface. A bond here is a distance within about 0.4 Å of the sum of two covalent radii.", "scale": "The calculation gives only differences, so each functional is made to match one measured line of each element, which no shift depends on: O 1s at 539.9 eV in H2O gas (as given by Ozaki et al., 2016); F 1s at 694.31 eV in HF gas (as given by Beach, 1985); C 1s at 290.84 eV in CH4 gas (as given by Wang and Chong, 2025); Zn 2p3/2 at 1021.8 eV from the Fermi level in zinc (as given by the X-Ray Data Booklet), with HSE06 made to match r²SCAN on ZnMe2 gas instead. ", "known_errors": "Our lab check was on OH, water and small molecules on oxides, half of them on TiO₂. r²SCAN missed 14 measured shifts between two lines of one element in one sample by 0.30 eV on average, or 11% of their mean size (HSE06 by 0.31 eV and PBEsol by 0.29 eV), and by 1.1 at most, and had the right sign in 14 of the 14 of 0.2 eV or more. It missed 4 distances between lines of unlike elements by 0.34 eV on average, or 0.16% (HSE06 by 0.26 eV and PBEsol by 0.53 eV), and by 0.5 at most. That met our own marks. It had no case like this one, with such a species on this sort of substrate, so these values' errors may be larger. The scale of Zn is set in a metallic crystal, and carries over to other materials less well. On such scales r²SCAN's binding energies of gases were off from measurements by -0.1 to +0.1 eV for Sn, -1.2 to -0.3 eV for Ti, -1.1 to -0.3 eV for Cr, +0.3 to +0.4 eV for Fe and +0.2 to +0.9 eV for Co (at most 0.3%), and no other element was tested. A distance between such a line and another element's has that error too, and shifts between like compounds should be surer. On the molecules by which we chose the PAW files, r²SCAN's shifts differed on average from those of all-electron PySCF, whose whole core relaxes, by 0.03 eV for O (2%; 8 molecules; 0.05 eV in the final-state part alone), 0.03 eV for F (3%; 8 molecules; 0.01 eV in the final-state part alone), 0.05 eV for C (1%; 10 molecules; 0.03 eV in the final-state part alone) and 0.14 eV for Zn (6%; 3 molecules; 0.29 eV in the final-state part alone). In tests on a few insulators and semiconductors, a line moved by 0.03 eV on average and 0.16 at most with the holes twice as far apart, at the same coverage (21 holes, in PBEsol); by 0.03 eV on average and 0.10 at most with a thicker slab (9 holes, in PBEsol); by 0.01 eV on average and 0.08 at most with a finer k-mesh (15 holes, in PBEsol); by 0.03 eV on average and 0.13 at most with a cutoff of 600 eV and exact projectors (9 holes, in r²SCAN). Between our thin slabs of one compound, the distance of the substrate's own lines from each other varies by up to about 0.4 eV (0.7 in SrTiO₃). No shift of a surface species from a free molecule was checked against measurements, and such a one also has the error of the face's vacuum level. The lines are for this coverage, and include the field of the species in the other cells. In three PBEsol tests outside metals, a quarter of the coverage moved a line by 0.14 to 0.37 eV, or 14 to 27% of the species' change to the vacuum level. A line also depends on its structure: bonds 0.02 Å shorter moved one molecule's Hf 4f by 0.22 eV.", "substrate": {"about": "Its own lines are of a hole on one atom near the clean slab's middle, which is only 6 Å under its outermost atoms, moved by their initial-state shifts to the mean of that element's atoms there.", "binding_energy_eV": {"Zn 2p3/2": {"r²SCAN": 1025.69, "HSE06": 1025.85, "PBEsol": 1025.55}, "O 1s": {"r²SCAN": 534.95, "HSE06": 534.95, "PBEsol": 535.05}}, "electronic_permittivity_in_the_slab's_middle_in_r²SCAN": 4.2, "change_of_the_vacuum_level_from_the_clean_face's_in_r²SCAN_eV": 0.1}, "lines": [{"line": "O 1s", "atom": "O1", "which_is": "O in C5HF6O2, bonded to C, and to Zn of the surface", "atoms_like_it_with_itself": 1, "bond_lengths_ang": {"C": [1.26], "surface Zn": [2.19]}, "height_over_the_clean_face's_outermost_heavy_atom_ang": 0.2, "binding_energy_eV": {"r²SCAN": 536.63, "HSE06": 536.62, "PBEsol": 536.56}, "shifts": [{"from": "the substrate's own line", "eV": {"r²SCAN": 1.68, "HSE06": 1.67, "PBEsol": 1.52}, "initial-state_part_in_r²SCAN_eV": 0.86, "final-state_part_in_r²SCAN_eV": 0.82}, {"from": "free Hhfac's O bonded to C", "eV": {"r²SCAN": -2.27, "HSE06": -2.29, "PBEsol": -2.38}, "initial-state_part_in_r²SCAN_eV": -0.84, "final-state_part_in_r²SCAN_eV": -1.43}], "in_r²SCAN": {"bader_charge_without_and_with_the_hole_e": [-1.2, -0.73], "species'_gain_of_bader_electrons_with_the_hole": 0.15, "correction_for_the_hole's_images_already_included_eV": 2.96}}, {"line": "F 1s", "atom": "F2", "which_is": "F in C5HF6O2, bonded to C", "atoms_like_it_with_itself": 6, "bond_lengths_ang": {"C": [1.35]}, "height_over_the_clean_face's_outermost_heavy_atom_ang": 2.8, "binding_energy_eV": {"r²SCAN": 693.12, "HSE06": 693.24, "PBEsol": 692.98}, "shifts": [{"from": "free Hhfac's F bonded to C (the mean of 6 such atoms, at 694.49 eV in r²SCAN, which lie from 694.41 to 694.63)", "eV": {"r²SCAN": -1.37, "HSE06": -1.29, "PBEsol": -1.47}, "initial-state_part_in_r²SCAN_eV": -0.32, "final-state_part_in_r²SCAN_eV": -1.05}], "in_r²SCAN": {"bader_charge_without_and_with_the_hole_e": [-0.66, 0.07], "species'_gain_of_bader_electrons_with_the_hole": 0.08, "range_of_the_like_atoms'_initial-state_shifts_from_this_one_eV": [-0.04, 0.06], "correction_for_the_hole's_images_already_included_eV": 3.19}}, {"line": "C 1s", "atom": "C3", "which_is": "C in C5HF6O2, bonded to O and 2 C", "atoms_like_it_with_itself": 2, "bond_lengths_ang": {"O": [1.26], "C": [1.39, 1.54]}, "height_over_the_clean_face's_outermost_heavy_atom_ang": 1.4, "rerun": "So r²SCAN and HSE06 were run again from r²SCAN's own ground state, which stops sooner, with less of that transfer, and those are the values here. Where a transfer is real, the first value may be the better one. PBEsol's correction for the images takes the new dipole too. At first r²SCAN gave 292.00 eV.", "doubt": "Its energy was slow to settle, probably as electrons drifted into a level that the hole pulls down. So every functional's value may include some or all of that transfer, and a measured line may be split, or lie higher. ", "binding_energy_eV": {"r²SCAN": 292.2, "HSE06": 292.53, "PBEsol": 291.98}, "shifts": [{"from": "free Hhfac's C bonded to O and 2 C (the mean of 2 such atoms, at 294.40 eV in r²SCAN, which lie from 294.33 to 294.47)", "eV": {"r²SCAN": -2.2, "HSE06": -2.08, "PBEsol": -2.33}, "initial-state_part_in_r²SCAN_eV": -0.81, "final-state_part_in_r²SCAN_eV": -1.39}], "in_r²SCAN": {"bader_charge_without_and_with_the_hole_e": [0.87, -0.29], "species'_gain_of_bader_electrons_with_the_hole": 0.24, "correction_for_the_hole's_images_already_included_eV": 2.99}}, {"line": "O 1s", "atom": "O4", "which_is": "O in C5HF6O2, bonded to C", "atoms_like_it_with_itself": 1, "bond_lengths_ang": {"C": [1.24]}, "height_over_the_clean_face's_outermost_heavy_atom_ang": 0.2, "binding_energy_eV": {"r²SCAN": 536.6, "HSE06": 536.6, "PBEsol": 536.53}, "shifts": [{"from": "the substrate's own line", "eV": {"r²SCAN": 1.65, "HSE06": 1.65, "PBEsol": 1.48}, "initial-state_part_in_r²SCAN_eV": 0.81, "final-state_part_in_r²SCAN_eV": 0.84}, {"from": "free Hhfac's O bonded to C", "eV": {"r²SCAN": -2.3, "HSE06": -2.31, "PBEsol": -2.42}, "initial-state_part_in_r²SCAN_eV": -0.89, "final-state_part_in_r²SCAN_eV": -1.41}], "in_r²SCAN": {"bader_charge_without_and_with_the_hole_e": [-1.19, -0.73], "species'_gain_of_bader_electrons_with_the_hole": 0.15, "correction_for_the_hole's_images_already_included_eV": 2.96}}, {"line": "C 1s", "atom": "C5", "which_is": "C in C5HF6O2, bonded to 3 F and C", "atoms_like_it_with_itself": 2, "bond_lengths_ang": {"F": [1.34, 1.34, 1.35], "C": [1.54]}, "height_over_the_clean_face's_outermost_heavy_atom_ang": 2.3, "binding_energy_eV": {"r²SCAN": 297.3, "HSE06": 297.66, "PBEsol": 296.99}, "shifts": [{"from": "free Hhfac's C bonded to 3 F and C (the mean of 2 such atoms, at 298.93 eV in r²SCAN, which lie from 298.76 to 299.11)", "eV": {"r²SCAN": -1.64, "HSE06": -1.54, "PBEsol": -1.73}, "initial-state_part_in_r²SCAN_eV": -0.53, "final-state_part_in_r²SCAN_eV": -1.11}], "in_r²SCAN": {"bader_charge_without_and_with_the_hole_e": [1.83, 0.9], "species'_gain_of_bader_electrons_with_the_hole": 0.1, "correction_for_the_hole's_images_already_included_eV": 3.14}}, {"line": "C 1s", "atom": "C6", "which_is": "C in C5HF6O2, bonded to H and 2 C", "atoms_like_it_with_itself": 1, "bond_lengths_ang": {"H": [1.08], "C": [1.39, 1.4]}, "height_over_the_clean_face's_outermost_heavy_atom_ang": 2.1, "binding_energy_eV": {"r²SCAN": 289.59, "HSE06": 289.67, "PBEsol": 289.51}, "shifts": [{"from": "free Hhfac's C bonded to H and 2 C", "eV": {"r²SCAN": -2.2, "HSE06": -2.17, "PBEsol": -2.29}, "initial-state_part_in_r²SCAN_eV": -0.94, "final-state_part_in_r²SCAN_eV": -1.26}], "in_r²SCAN": {"bader_charge_without_and_with_the_hole_e": [0.01, -1.24], "species'_gain_of_bader_electrons_with_the_hole": 0.14, "correction_for_the_hole's_images_already_included_eV": 3.06}}, {"line": "Zn 2p3/2", "atom": "Zn7", "which_is": "surface Zn bonded to 4 O, and to O of the species", "atoms_like_it_with_itself": 1, "bond_lengths_ang": {"O": [2.04, 2.05, 2.08, 2.12], "species O": [2.19]}, "height_over_the_clean_face's_outermost_heavy_atom_ang": -1.3, "binding_energy_eV": {"r²SCAN": 1026.03, "HSE06": 1026.21, "PBEsol": 1025.82}, "shifts": [{"from": "the substrate's own line", "eV": {"r²SCAN": 0.35, "HSE06": 0.36, "PBEsol": 0.27}, "initial-state_part_in_r²SCAN_eV": -0.2, "final-state_part_in_r²SCAN_eV": 0.55}], "in_r²SCAN": {"bader_charge_without_and_with_the_hole_e": [1.39, 1.99], "correction_for_the_hole's_images_already_included_eV": 2.73}}, {"line": "O 1s", "atom": "O8", "which_is": "surface O bonded to H and 3 Zn", "atoms_like_it_with_itself": 1, "bond_lengths_ang": {"H": [0.97], "Zn": [1.97, 1.98, 2.12]}, "hydrogen_bonds": ["donated to O, 2.06 Å from the H"], "height_over_the_clean_face's_outermost_heavy_atom_ang": -1.8, "binding_energy_eV": {"r²SCAN": 536.7, "HSE06": 536.73, "PBEsol": 536.63}, "shifts": [{"from": "the substrate's own line", "eV": {"r²SCAN": 1.74, "HSE06": 1.78, "PBEsol": 1.58}, "initial-state_part_in_r²SCAN_eV": 0.79, "final-state_part_in_r²SCAN_eV": 0.95}], "in_r²SCAN": {"bader_charge_without_and_with_the_hole_e": [-1.31, -0.85], "correction_for_the_hole's_images_already_included_eV": 2.68}}], "agreement_of_the_functionals": {"shifts_whose_sign_they_agree_on": 10, "shifts_whose_sign_they_disagree_on": 0, "their_mean_span": "0.16 eV, or 9% of the shifts' mean size"}, "clean_face's_top_atoms'_binding_energies_in_r²SCAN_eV": ["O bonded to H and Zn, 0.0 Å deep: 536.17", "Zn bonded to 4 O, 1.6 Å deep: 1026.02", "O bonded to 2 H and Zn, 0.0 Å deep: 537.30", "O bonded to H and 3 Zn, 1.6 Å deep: 536.60", "O bonded to 3 Zn, 1.6 Å deep: 534.72", "O bonded to 4 Zn, 2.6 Å deep: 534.95", "Zn bonded to 4 O, 2.6 Å deep: 1025.92"], "structure": {"about": "In Å, with z along the outward normal. The atoms with lines are numbered, and the rest of the species and the slab's nearest atoms follow.", "cell_ang": [[12.903, 0.0, 0.0], [0.0, 10.392, 0.0], [0.0, 0.0, 27.0]], "atoms": ["O1 0.00 0.00 0.00", "F2 -3.83 2.10 2.54", "C3 -0.21 0.29 1.20", "O4 -2.86 0.32 -0.04", "C5 -3.90 0.84 2.03", "C6 -1.42 0.55 1.84", "Zn7 -1.42 -0.73 -1.50", "O8 -1.39 1.32 -2.01", "C -2.65 0.53 1.16", "C 1.05 0.31 2.08", "F 1.36 -0.95 2.47", "F 0.92 1.05 3.19", "F 2.11 0.78 1.41", "F -5.02 0.76 1.31", "F -4.00 0.00 3.06", "H -1.42 0.77 2.90", "H -1.42 1.72 -1.13", "Zn 0.30 1.93 -2.85", "Zn -3.07 1.90 -2.89", "O 0.16 -1.29 -2.66", "O -2.98 -1.28 -2.72", "O -1.81 -2.23 -0.11", "H 1.75 -1.89 0.56", "H -4.59 1.68 -1.05", "H -1.64 -3.06 -0.65", "H -2.79 -2.20 0.04", "Zn 1.80 -0.78 -1.67", "H 1.89 1.76 -1.01", "H -4.76 3.58 0.55", "Zn -4.61 -0.80 -1.71", "O -4.67 1.21 -1.91", "H -5.24 -1.96 0.42", "O -1.80 3.51 -0.19", "O 1.87 1.24 -1.85", "O -4.55 -2.07 -0.24", "H 1.72 3.63 0.60", "O 2.27 -2.01 -0.24", "O 2.16 3.39 -0.22", "O 0.22 1.25 -4.65", "O -4.25 3.42 -0.24"]}, "run_times": ["the ground state of a slab in VASP, in PBEsol and then r²SCAN and then HSE06, with its answer to a field (191 atoms): 4,620 s on 16 vCPUs (AMD EPYC).", "a core hole of a slab in VASP, in PBEsol and then r²SCAN and then HSE06, 8 runs (191 atoms): 2,682 to 7,257 s each on 16 vCPUs (AMD EPYC, Intel Xeon).", "a core hole of a slab in VASP, in r²SCAN and then HSE06 (191 atoms): 4,787 s on 16 vCPUs (AMD EPYC)."]}